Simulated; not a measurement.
{"material": "amorphous SiO₂/largely crystalline HfO₂ with an oxide layer of 75% P and 25% Ti", "family": "dipole layers between amorphous silica and largely crystalline hafnia", "design": {"dopant": "P", "codopant": "Ti", "share": 25}, "added_cations_1e14_per_cm2": {"P": 5.44, "Ti": 1.81}, "method": "Learned potentials made this structure. NEP89 quenched the two films, and PET-MAD relaxed them, and then, with every mass set to 25 u, melted the middle of the stack at 5000 K, held it at 3200 K for 4.5 ps, cooled it to 1400 K in 9 ps and then to 100 K, and relaxed it. r²SCAN at 500 eV (PAW, Γ point, dipole correction) then relaxed it for up to 12 steps, towards 0.12 eV/Å. Atoms tagged 0 stayed where the potentials put them, and those tagged 2 moved as one body. The undoped stacks' and crystalline oxides' values were calculated beforehand in the DFT code, with the same PAW files. A threshold shift is the vacuum step of a blank, which is the same stack with a layer of HfO₂, less this stack's. Each film's order is measured by the strongest Bragg peak of its outermost 12 cations, which is 1 in a perfect crystal. With only that many atoms, even a glass has a sizeable peak by chance. They are mostly atoms that are held during the melt, so either film can be less ordered nearer the layer. A cell counts only if a chain of bonds to oxygen joins the silica to the hafnia. By our own rule, a bond is within 1.25 times the sum of two covalent radii, or 3.1 Å for Ag, Cd, Hg, Tl, Pb, Bi and Po. This test wasn't applied to the blank's cells, or to those of the check against measurements. In trials with P alone, no chain of bonds joined the silica to the hafnia in 3 of 16 cells. The shift of such a cell is that of two separate faces with the oxide between them, and not of a bonded gate stack.", "check_against_measurements": "This method missed its check: for six elements, differences between mean shifts were 0.32 V off, where 0.25 was allowed and predicting no change gives 0.44. That supports a large change's direction, and not its size. The other quantities are unchecked. No measured shift was compared for P. Measured with Ti alone, in other stacks: about +0.25 V for 1 nm of its oxide (Maeng et al., Applied Physics Letters 96, 082905, 2010).", "limits": "There is no silicon channel, gate metal or fixed charge, and the layer was put at the interface by hand. The potentials have no explicit long-range electrostatics. PET-MAD's energies favour large dipoles more than r²SCAN's do, so it probably exaggerates differences between layers. The slab's free faces can set its gap. The melt's height is fixed by an assumed volume for each oxide, which the added thickness mostly repeats.", "zero_of_the_shifts": "The blank only adds HfO₂ to HfO₂, which should shift nothing, yet its vacuum step lies 0.26 ± 0.05 V from that of the stack with no layer, for an unknown cause. So the zero of these shifts is unsure by about that much, and those from the blank were mostly more negative than the measured ones.", "threshold_shift_of_all_cells_V": {"mean": -0.419, "standard_error": 0.09, "cells": 112, "mean_from_the_stack_with_no_layer": -0.178}, "r2SCAN": {"vacuum_step_hafnia_less_silica_eV": -1.304, "slab_gap_eV": 3.524, "highest_filled_state_shares": {"O": 0.94, "Si": 0.0, "Hf": 0.01, "Ti": 0.01, "P": 0.04}, "lowest_empty_state_shares": {"O": 0.21, "Si": 0.01, "Hf": 0.03, "Ti": 0.74, "P": 0.01}, "threshold_shift_V": -0.289, "largest_force_left_eV_per_angstrom": 0.076, "dopants": {"P": {"effective_coordination_number": 3.87, "oxygen_bond_angstrom": 1.534, "share_of_its_oxygens_on_Si": 0.24, "share_of_its_oxygens_on_Hf": 0.38}, "Ti": {"effective_coordination_number": 4.55, "oxygen_bond_angstrom": 1.875, "share_of_its_oxygens_on_Si": 0.5, "share_of_its_oxygens_on_Hf": 0.2}}, "strongest_Bragg_peak_of_the_outermost": {"Hf": 1.0, "Si": 0.46}, "fewest_bonds_to_cut_to_part_the_films": 6, "Si_O_Si_bridges": 42, "oxygens_on_one_Si": 12, "O_O_bonds": 0}, "structure_from_the_learned_potentials": {"cell_angstrom": [10.5, 10.5, 30.0], "elements": "O O O Si O Si O Si O O O Si Si O Si O Si O O Si O O O Si Si O O O Si Si O Si O Si O Si O Si O Si O O Si O Si O O O O Si O O O O O O O O O O Si O Si O Si O O O O O Si O O O O O Hf O Hf Hf Hf Hf O O O O Hf O O Hf O O Hf O O Hf O O Hf O O O Hf O O O O Hf O Hf Hf O O O Hf O Hf O Hf O Hf O O Hf O O O O O O O O O O Hf Hf O Hf O Hf O O Hf O Ti O O O O P O O O O O O O O P P P P O Ti O O O O P O O", "tags": "000101100101110000010110110111000110101010011011010010101100001101010001111121112211212122222212221121112121221222111212111222212112112122122112111111111111111111111111111", "positions_angstrom": [[5.747, 2.725, 7.694], [1.735, 3.892, 5.726], [0.318, 4.396, 7.872], [6.414, 2.887, 9.164], [6.294, 5.914, 7.555], [4.625, 4.063, 11.514], [1.49, 3.643, 10.122], [0.259, 4.372, 6.245], [9.318, 0.576, 5.464], [8.619, 4.103, 12.339], [5.131, 6.697, 5.459], [0.051, 7.962, 11.818], [0.699, 4.839, 9.349], [6.905, 2.77, 13.911], [8.843, 1.992, 6.124], [10.344, 5.91, 5.842], [7.461, 5.685, 8.657], [9.013, 8.357, 6.104], [1.593, 8.544, 7.828], [6.711, 8.099, 10.75], [6.5, 4.325, 5.504], [5.46, 8.778, 9.994], [7.707, 9.47, 10.849], [5.953, 2.95, 6.106], [1.552, 7.853, 9.296], [6.289, 7.493, 12.246], [3.918, 0.04, 8.691], [9.855, 5.086, 10.241], [9.781, 5.149, 11.866], [4.166, 8.932, 9.065], [9.634, 3.344, 5.634], [9.035, 6.769, 6.306], [1.346, 0.962, 8.497], [8.268, 2.682, 13.037], [3.768, 2.879, 12.231], [6.416, 5.857, 5.925], [9.581, 0.781, 10.016], [2.049, 9.017, 6.346], [7.037, 1.472, 9.712], [10.226, 0.905, 8.527], [7.212, 6.758, 9.916], [4.352, 7.884, 7.798], [3.193, 3.701, 6.454], [1.512, 6.245, 9.215], [5.988, 6.178, 13.185], [0.735, 9.336, 5.488], [2.913, 8.41, 9.963], [5.823, 4.871, 12.263], [9.304, 1.963, 7.693], [6.259, 1.739, 14.979], [8.743, 6.346, 7.879], [9.842, 10.011, 7.801], [0.699, 4.782, 12.524], [4.4, 3.028, 5.541], [9.513, 6.768, 12.149], [3.531, 5.275, 6.935], [5.294, 3.456, 10.168], [3.35, 5.084, 11.377], [7.236, 1.981, 5.789], [2.794, 10.474, 6.453], [9.833, 9.723, 6.2], [7.792, 6.409, 5.351], [8.079, 0.593, 10.637], [7.104, 0.362, 14.976], [3.943, 6.858, 6.561], [8.152, 1.394, 12.066], [7.516, 4.09, 8.974], [0.296, 8.293, 10.268], [2.828, 7.73, 5.748], [3.059, 2.506, 7.576], [2.815, 0.906, 7.806], [3.813, 6.724, 16.467], [2.311, 0.73, 20.4], [6.567, 5.281, 16.65], [9.164, 8.033, 20.857], [10.007, 5.796, 19.927], [0.574, 5.685, 24.219], [3.451, 8.871, 19.439], [4.609, 1.043, 16.976], [0.434, 1.607, 20.466], [2.325, 8.35, 23.114], [7.573, 5.686, 24.219], [1.007, 2.909, 18.798], [4.638, 6.144, 14.169], [7.574, 6.938, 22.635], [5.794, 2.472, 21.052], [9.323, 8.349, 23.117], [6.271, 2.332, 16.545], [7.572, 4.214, 22.831], [5.82, 3.098, 23.121], [0.572, 9.464, 22.831], [9.322, 4.538, 24.646], [7.575, 0.434, 24.225], [7.571, 1.687, 22.643], [9.293, 0.458, 20.811], [0.573, 0.433, 24.225], [5.828, 9.786, 24.646], [2.323, 4.536, 24.649], [2.161, 3.253, 17.131], [2.273, 3.278, 20.967], [7.576, 9.467, 22.828], [5.81, 8.304, 20.996], [6.046, 3.876, 17.97], [5.69, 9.794, 17.203], [5.818, 1.73, 24.597], [4.585, 0.693, 19.138], [2.321, 6.978, 24.587], [1.275, 4.804, 19.871], [5.823, 6.981, 24.589], [4.072, 5.686, 24.217], [5.538, 6.312, 20.51], [4.07, 4.212, 22.829], [9.321, 9.785, 24.649], [9.325, 1.728, 24.597], [2.112, 10.112, 18.57], [5.141, 7.196, 18.802], [5.435, 9.277, 19.264], [2.32, 1.726, 24.6], [8.981, 9.591, 19.297], [5.82, 4.54, 24.643], [3.922, 2.061, 20.475], [5.106, 4.602, 19.611], [4.691, 1.326, 14.994], [2.321, 3.095, 23.124], [0.573, 6.937, 22.634], [4.073, 6.938, 22.634], [2.326, 9.784, 24.644], [7.139, 10.417, 19.713], [9.326, 6.979, 24.591], [0.236, 0.103, 18.928], [1.643, 8.335, 17.814], [0.573, 1.686, 22.642], [2.621, 6.2, 20.164], [8.749, 7.611, 18.595], [9.321, 3.098, 23.123], [3.019, 7.05, 18.367], [4.07, 1.687, 22.642], [5.826, 8.35, 23.115], [7.431, 2.944, 18.923], [4.075, 0.433, 24.224], [4.078, 9.466, 22.83], [9.422, 2.953, 20.965], [7.678, 1.804, 20.523], [0.573, 4.213, 22.832], [2.108, 3.745, 11.836], [7.104, 7.636, 16.055], [0.985, 2.615, 15.553], [8.968, 5.826, 16.005], [2.593, 0.94, 17.13], [3.55, 5.893, 15.24], [0.39, 0.41, 14.536], [10.152, 9.331, 12.682], [4.065, 2.936, 17.876], [2.24, 6.479, 14.522], [3.229, 4.452, 15.555], [3.363, 8.72, 13.872], [9.055, 9.157, 14.935], [8.458, 10.02, 17.417], [0.465, 2.011, 14.266], [10.29, 9.504, 14.228], [7.56, 6.165, 15.801], [2.164, 7.908, 13.839], [1.955, 5.117, 17.966], [7.419, 9.478, 16.14], [7.178, 5.949, 14.258], [7.524, 6.07, 20.134], [9.474, 2.396, 14.135], [1.266, 2.231, 13.032], [8.856, 6.808, 19.898], [0.933, 8.528, 14.682], [1.528, 7.603, 12.456]]}, "structure_after_r2SCAN": {"cell_angstrom": [10.5, 10.5, 30.0], "elements": "O O O Si O Si O Si O O O Si Si O Si O Si O O Si O O O Si Si O O O Si Si O Si O Si O Si O Si O Si O O Si O Si O O O O Si O O O O O O O O O O Si O Si O Si O O O O O Si O O O O O Hf O Hf Hf Hf Hf O O O O Hf O O Hf O O Hf O O Hf O O Hf O O O Hf O O O O Hf O Hf Hf O O O Hf O Hf O Hf O Hf O O Hf O O O O O O O O O O Hf Hf O Hf O Hf O O Hf O Ti O O O O P O O O O O O O O P P P P O Ti O O O O P O O", "tags": "000101100101110000010110110111000110101010011011010010101100001101010001111121112211212122222212221121112121221222111212111222212112112122122112111111111111111111111111111", "positions_angstrom": [[5.747, 2.725, 7.694], [1.735, 3.892, 5.726], [0.318, 4.396, 7.872], [6.432, 2.874, 9.152], [6.294, 5.914, 7.555], [4.693, 4.161, 11.456], [1.509, 3.671, 10.1], [0.259, 4.372, 6.245], [9.318, 0.576, 5.464], [8.759, 4.23, 12.26], [5.131, 6.697, 5.459], [0.195, 8.068, 11.808], [0.754, 4.881, 9.318], [6.957, 3.028, 13.714], [8.843, 1.992, 6.124], [10.344, 5.91, 5.842], [7.461, 5.685, 8.657], [9.013, 8.357, 6.104], [1.593, 8.544, 7.828], [6.78, 8.179, 10.668], [6.5, 4.325, 5.504], [5.564, 8.866, 9.877], [7.782, 9.527, 10.814], [5.953, 2.95, 6.106], [1.641, 7.847, 9.28], [6.312, 7.651, 12.156], [3.918, 0.04, 8.691], [9.944, 5.241, 10.214], [9.904, 5.299, 11.836], [4.212, 8.951, 9.04], [9.634, 3.344, 5.634], [9.035, 6.769, 6.306], [1.346, 0.962, 8.497], [8.354, 2.82, 12.927], [3.843, 3.086, 12.324], [6.416, 5.857, 5.925], [9.633, 0.81, 10.023], [2.049, 9.017, 6.346], [7.08, 1.462, 9.653], [10.226, 0.905, 8.527], [7.245, 6.793, 9.892], [4.352, 7.884, 7.798], [3.193, 3.701, 6.454], [1.62, 6.246, 9.149], [6.06, 6.311, 13.039], [0.735, 9.336, 5.488], [2.997, 8.395, 9.962], [5.915, 5.028, 12.085], [9.304, 1.963, 7.693], [6.302, 2.007, 14.771], [8.743, 6.346, 7.879], [9.842, 10.011, 7.801], [0.834, 4.944, 12.484], [4.4, 3.028, 5.541], [9.635, 6.903, 12.168], [3.531, 5.275, 6.935], [5.318, 3.385, 10.182], [3.423, 5.149, 11.182], [7.236, 1.981, 5.789], [2.794, 10.474, 6.453], [9.833, 9.723, 6.2], [7.792, 6.409, 5.351], [8.125, 0.642, 10.612], [7.148, 0.634, 14.75], [3.943, 6.858, 6.561], [8.202, 1.51, 11.997], [7.516, 4.09, 8.974], [0.402, 8.307, 10.246], [2.828, 7.73, 5.748], [3.059, 2.506, 7.576], [2.815, 0.906, 7.806], [4.15, 6.757, 16.35], [2.541, 1.09, 20.129], [6.91, 5.567, 16.505], [9.406, 8.398, 20.532], [10.217, 6.188, 19.559], [0.839, 6.072, 23.916], [3.65, 9.123, 19.328], [4.769, 1.33, 16.813], [0.66, 1.9, 20.202], [2.59, 8.736, 22.811], [7.837, 6.072, 23.916], [1.128, 3.185, 18.562], [4.669, 6.27, 13.949], [7.839, 7.325, 22.332], [6.028, 2.84, 20.723], [9.588, 8.736, 22.814], [6.355, 2.648, 16.322], [7.836, 4.601, 22.528], [6.085, 3.485, 22.818], [0.837, 9.851, 22.528], [9.586, 4.924, 24.343], [7.839, 0.82, 23.922], [7.836, 2.074, 22.34], [9.491, 0.812, 20.508], [0.838, 0.819, 23.922], [6.092, 10.173, 24.344], [2.588, 4.922, 24.346], [2.309, 3.469, 16.952], [2.524, 3.634, 20.671], [7.84, 9.853, 22.525], [6.128, 8.646, 20.73], [6.259, 4.198, 17.758], [5.813, 10.064, 16.977], [6.083, 2.117, 24.294], [4.754, 0.93, 18.918], [2.586, 7.365, 24.284], [1.42, 5.104, 19.635], [6.088, 7.368, 24.286], [4.336, 6.072, 23.914], [5.819, 6.652, 20.326], [4.334, 4.599, 22.526], [9.586, 10.171, 24.346], [9.589, 2.115, 24.294], [2.361, 10.351, 18.365], [5.372, 7.518, 18.606], [5.634, 9.576, 19.043], [2.585, 2.112, 24.297], [9.157, 9.95, 18.988], [6.085, 4.927, 24.34], [4.149, 2.447, 20.124], [5.334, 5.002, 19.366], [4.744, 1.6, 14.824], [2.586, 3.482, 22.821], [0.837, 7.324, 22.331], [4.338, 7.325, 22.331], [2.59, 10.17, 24.341], [7.326, 10.795, 19.424], [9.59, 7.366, 24.288], [0.483, 0.296, 18.694], [2.033, 8.605, 17.476], [0.838, 2.072, 22.339], [2.731, 6.504, 19.961], [8.872, 7.978, 18.286], [9.586, 3.484, 22.82], [3.28, 7.28, 18.197], [4.335, 2.073, 22.339], [6.09, 8.736, 22.812], [7.692, 3.294, 18.621], [4.34, 0.82, 23.922], [4.342, 9.852, 22.528], [9.689, 3.319, 20.669], [7.91, 2.166, 20.233], [0.838, 4.599, 22.529], [2.185, 3.862, 11.789], [7.169, 7.915, 15.784], [1.067, 2.818, 15.407], [9.204, 6.304, 15.658], [2.764, 1.253, 16.955], [3.7, 6.022, 15.123], [0.503, 0.563, 14.473], [10.333, 9.503, 12.567], [4.227, 3.19, 17.846], [2.336, 6.671, 14.594], [3.379, 4.567, 15.378], [3.414, 8.924, 13.951], [9.073, 9.394, 14.699], [8.592, 10.392, 17.12], [0.526, 2.154, 14.166], [10.378, 9.682, 14.115], [7.758, 6.493, 15.563], [2.236, 8.084, 13.884], [2.177, 5.361, 17.77], [7.493, 9.767, 15.918], [7.258, 6.105, 14.092], [7.771, 6.404, 19.871], [9.52, 2.497, 14.056], [1.274, 2.332, 12.894], [9.064, 7.181, 19.583], [0.947, 8.67, 14.651], [1.664, 7.732, 12.479]]}, "notes_on_the_results": {"note": "This is one small cell. Its step scatters from cell to cell by 0.6 to 1.2 V, depending on the layer, so only the mean of many is a prediction. A state's shares are as the DFT code divides it among the atoms, and another division would give other shares. In 32 of the 112 cells in the mean, cutting 3 bonds or fewer would part the two films. The other 80 have a mean shift of −0.44 ± 0.11 V."}, "run_times": ["melt and quench of 2 cells with the learned potential PET-MAD, 64 runs (171 atoms): 2,286 to 6,537 s each on 4 vCPUs (AMD EPYC, Intel Xeon).", "r²SCAN relaxation, 127 runs (171 atoms): 95 to 1,172 s each on 16 vCPUs (AMD EPYC, Intel Xeon).", "HSE06 single point, 3 runs (171 atoms): 509 to 821 s each on 16 vCPUs (AMD EPYC, Intel Xeon)."]}